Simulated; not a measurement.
{"material": "amorphous Al₀.₈Nb₀.₂O₁.₇ on GaN", "family": "amorphous insulators on GaN and silicon carbide", "design": {"channel": "GaN", "host": "Al", "guest": "Nb", "share": 0.2, "nitrogen": 0}, "what": "band alignment of amorphous Al₀.₈Nb₀.₂O₁.₇ on GaN(0001)", "method": "The line-up is the mean of 10 stacks in r²SCAN, and the insulator's edges are the median of 6 vibrating cells in dielectric-dependent PBE0. All were quenched with the learned potential PET-MAD. The channel's edges are HSE06's, with spin–orbit coupling. The code is our DFT code, but for the channel's lattice and spin–orbit shift and the permittivity, which are VASP's. The interfaces are abrupt, with no interlayer. A stack has a gap if r²SCAN gives it over 0.3 eV at its one k-point. The others are averaged in, and the barriers are unsound if they are the majority. VASP is version 6.6.1, in our patched build r9 for the channel, and our patched build r10 for the permittivity. Stacks and cells of the glass are tested by their structures, with limits of our own, and those that fail are left out of the means. A stack fails if no chain of bonds leads through its insulator, if it holds a molecule of N₂, or if it partly crystallised. A cell of the glass fails for either of the last two reasons, and also counts as partly crystallised if neighbouring cations' bond-order vectors q₆ overlap by over 0.5 on average. One with a bond between two anions is also run in r²SCAN on 2×2×2 k-points, and fails unless it has a gap of at least 0.5 eV there. Any that fail several tests are counted under only one. The method's own check against measurements was made without these tests. In 1 of the 6 cells of the glass that count, the conduction edge passes over a different number of empty levels in the snapshot than at rest, so its shift with the vibrations is partly a change of level. PET-MAD gives forces in two ways, as the gradient of its energy and by a quicker direct prediction, which needn't agree with it. The glass alone was quenched with the gradient. The stacks, and the glasses in the method's own check against measurements, were quenched with the direct forces. On average, the middles of the stacks' films are 99% as dense as the glass. The optical permittivity is from r²SCAN in VASP.", "check_against_measurements": {"summary": "Barriers for holes were compared with 18 photoemission values from three groups, mostly of simple oxides on GaN. A change of insulator within one group's values was 0.63 eV off, against 1.03 eV for predicting no change, but among the metal oxides alone it was hardly better than predicting no change. Barriers for electrons failed the same check (1.6 eV off, no better than no change), and oxynitrides, the interface's own dipole and the other properties are unchecked.", "properties": {"barrier for holes": {"bar": "missed, with an error in a change of 0.63 eV, where 0.5 was allowed and predicting no change gives 1.03", "least_change_taken_as_resolved": "0.65 eV"}}, "failed": {"barrier for electrons": "an error in a change of 1.63 eV, against a bar of 0.50 and 1.60 for predicting no change"}}, "known_limit": "Against 12 measured cases on GaN and SiC, ten of this method's conduction edges were within about 0.8 eV, as often high as low. MgO's was about 3 eV too low, and that of an oxide of Al and Ti 1.5 eV too high. So a change in the barrier for electrons between insulators was no better than predicting none.", "caveats": ["By our own rule, a cell is partly crystallised if its cations' strongest Bragg peak is over half a perfect crystal's. Glassy ones have 0.15 to 0.4 of it, and some lie between.", "The hybrid's gaps of these glasses can miss those of real films by about 2 eV either way. Silica's is 9.9 eV against a measured 8.9 (Afanas'ev and Stesmans, 2000), and MgO's barriers on GaN are 2.3 eV for holes and 0.1 for electrons, against a measured 1.2 and 2.8 (Supardan and colleagues, 2019)."], "against_photoemission": "This very pair wasn't compared. In the check's Al₂O₃ on GaN, the insulator's conduction edge over the channel's valence edge is 0.13 eV above the median of 3 series of measurements (whose values span 0.8 eV), and the barrier for holes is within 0.1 eV of the median of 2 series of measurements (whose values span 0.8 eV). This design may miss by another amount.", "percent_of_stacks_with_a_gap": 100.0, "channel_gap_ev": 3.154, "values": {"electron_barrier_ev": 2.053, "hole_barrier_ev": 1.38, "insulator_gap_ev": 6.587, "density_g_cm3": 3.214, "optical_permittivity": 2.945}, "standard_errors_of_sampling": {"electron_barrier_ev": 0.171, "hole_barrier_ev": 0.122, "insulator_gap_ev": 0.131, "density_g_cm3": 0.069, "optical_permittivity": 0.051}, "tests_of_the_structures": {"stacks": {"calculated": 10, "passed": 10}, "cells_of_the_glass": {"calculated": 6, "passed": 6}}, "definitions": "The barrier for holes is the channel's valence edge less the insulator's, and that for electrons is the insulator's conduction edge less the channel's. By our own rule, the glass's valence edge passes over one filled level for every 20 anions, which in oxides usually puts it 0.2 to 0.7 eV under the highest, and with nitrogen can put it further. Its conduction edge passes over up to as many empty levels that are spread over fewer than ten atoms.", "run_times": ["r²SCAN and HSE06 on the channel's crystal in our DFT code (4 atoms): 11 s on 16 vCPUs (Intel Xeon).", "melt and quench of the insulator on the channel with PET-MAD, 10 runs (301 atoms): 897 to 3,770 s each on 16 vCPUs (AMD EPYC, Intel Xeon).", "r²SCAN relaxation of the stack in our DFT code, 10 runs (391 atoms): 380 to 1,003 s each on 16 vCPUs (AMD EPYC, Intel Xeon).", "melt, quench and vibrations of the glass with PET-MAD, on its energy's gradient, 6 runs (119 atoms): 3,544 to 3,651 s each on 4 vCPUs (AMD EPYC).", "r²SCAN relaxation of the glass in our DFT code, 6 runs (119 atoms): 102 to 471 s each on 16 vCPUs (AMD EPYC, Intel Xeon).", "levels of the glass in our DFT code, once with HSE06 and twice with dielectric-dependent PBE0, 6 runs (119 atoms): 171 to 263 s each on 16 vCPUs (AMD EPYC)."]}